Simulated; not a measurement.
{"material": "amorphous Al₅₇Si₂₀B₁₆Sr₇ oxide", "family": "silicate glasses and oxynitrides", "design": {"base": "Al", "second": "B", "second_percent": 16, "third": "Si", "third_percent": 20, "fourth": "Sr", "fourth_percent": 7, "nitrogen": 0}, "nominal_atomic_percent": {"Al": 22.22, "B": 6.24, "O": 61.01, "Si": 7.8, "Sr": 2.73}, "method": "One cell of this glass, which learned potentials quenched from the melt and DFT then relaxed. One cell's values scatter about the glass's. Springs kept the hot anions from pairing. So fast a quench leaves more disorder than a real glass has, and the composition may really crystallise or unmix. VASP then calculated the cells in r²SCAN+rVV10 at one k-point, without spin. A learned potential proposes how the ions follow a strain or a field, and directions in which it slides are pinned. That can leave one cell's modulus a fifth too high. The moduli are Voigt's averages, an upper bound. Neighbours are counted within 1.32 times the cation's usual distance to its three nearest anions, and their means are over the cations. The mean bond length averages each kind of bond's median. The formation energy is from the elements' crystals and molecules, with no correction. The electrons' responses are plain r²SCAN's. The spectrum is of independent electrons on a finer mesh, with the empty bands raised by HSE06's shift. Tauc's line is fitted where α is 30,000 to 200,000 per cm, and no gap is given where it ends well below the cells' lowest transitions. The index is at 633 nm, from ε∞ in a finite field, with that spectrum's dispersion.", "check_against_measurements": {"summary": "Against measurements on dense films and bulk glasses of oxides and oxynitrides, this method's mean error, and its root-mean-square error in a change, were: density 1% low and 5% (45 cases); Young's modulus 18% low and 21% (29 cases); index 1% high and 3% (34 cases); dielectric constant κ 3% low and 37% (76 cases); Tauc gap 13% low and 23% (31 cases, and 1 with no value). Over amorphous materials of all sorts, they were 1% high and 2% for 50 bond lengths, and 1% high and 13% for 53 coordination numbers. No formation energy or thermal conductivity was compared.", "properties": {"density": {"bar": "met", "least_change_taken_as_resolved": "12%"}, "Young's modulus": {"bar": "missed, with an error in a change of 21% (23% among films), against a bar of 11% and 64% for predicting no change", "least_change_taken_as_resolved": "26%"}, "refractive index": {"bar": "missed, with an error in a change of 4.1% among films, against a bar of 3.5% and 19% for predicting no change", "least_change_taken_as_resolved": "7%"}, "dielectric constant κ": {"bar": "missed, with an error in a change of 37% (45% among films), against a bar of 15% and 90% for predicting no change", "least_change_taken_as_resolved": "45%"}, "Tauc gap": {"bar": "missed, with an error in a change of 23%, against a bar of 9% and 39% for predicting no change", "least_change_taken_as_resolved": "26%"}, "mean bond length": {"bar": "missed, with an error in a change of 2.7% among films, against a bar of 2% and 22% for predicting no change", "least_change_taken_as_resolved": "4%"}, "mean coordination number": {"bar": "missed, with an error in a change of 13% (15% among films), against a bar of 10% and 69% for predicting no change", "least_change_taken_as_resolved": "17%"}}}, "atoms_in_the_cell": {"Al": 22, "B": 6, "O": 61, "Si": 8, "Sr": 3}, "density_g_per_cm3": 2.96, "youngs_modulus_gpa": 94.645, "mean_coordination": 4.333, "mean_bond_length_angstrom": 1.842, "formation_energy_ev_per_atom": -3.064, "static_dielectric_constant": 7.209, "refractive_index": 1.616, "tauc_gap_ev": 6.231, "bulk_modulus_gpa": 55.32, "shear_modulus_gpa": 38.953, "electronic_dielectric_constant": 2.576, "hse06_gap_between_levels_at_gamma_ev": 5.807, "failures": [], "structure_from_the_learned_potential": {"cubic_cell_side_angstrom": 10.63, "positions_angstrom": {"Al": [[6.537, 5.21, 3.296], [9.085, 4.482, 3.255], [3.602, 0.749, 6.169], [2.259, 7.536, 10.354], [3.973, 5.406, 1.526], [0.046, 8.913, 1.524], [10.598, 0.651, 9.984], [3.371, 8.274, 7.037], [5.334, 9.277, 1.822], [9.744, 8.159, 9.688], [1.863, 2.209, 4.0], [6.317, 0.56, 7.97], [0.779, 5.288, 4.938], [1.482, 5.081, 2.568], [2.088, 2.608, 0.977], [2.606, 7.68, 2.873], [2.85, 10.49, 2.781], [8.22, 7.574, 2.141], [6.403, 8.015, 4.36], [2.017, 2.431, 8.191], [4.499, 3.685, 6.692], [1.64, 9.857, 8.436]], "B": [[7.64, 6.896, 8.625], [5.971, 0.214, 5.157], [8.123, 1.63, 9.568], [4.373, 1.294, 0.727], [0.324, 1.728, 6.177], [6.715, 0.888, 0.852]], "O": [[10.156, 6.929, 8.376], [9.007, 8.202, 0.748], [7.919, 1.209, 0.259], [3.108, 0.907, 4.483], [3.436, 1.998, 0.104], [8.452, 2.019, 5.806], [8.996, 10.159, 4.96], [2.169, 3.848, 9.158], [0.454, 1.644, 4.836], [1.517, 0.953, 9.012], [0.779, 2.761, 6.946], [8.074, 5.872, 2.68], [5.101, 8.511, 0.243], [0.63, 7.88, 0.166], [1.961, 1.51, 2.394], [1.548, 9.169, 2.569], [4.281, 5.113, 10.467], [4.454, 4.656, 8.08], [6.093, 3.154, 6.295], [5.821, 6.308, 4.575], [1.643, 8.21, 7.531], [10.408, 8.031, 5.807], [2.543, 6.405, 9.08], [5.362, 0.574, 6.388], [7.744, 10.482, 7.252], [3.408, 2.274, 7.042], [8.962, 4.203, 10.345], [1.628, 3.967, 4.02], [1.257, 6.503, 3.62], [3.944, 8.933, 3.006], [4.699, 8.153, 8.142], [6.707, 10.495, 1.714], [7.355, 3.805, 4.07], [6.52, 1.247, 4.415], [9.387, 1.646, 9.143], [10.36, 0.652, 6.828], [9.782, 4.793, 4.779], [7.416, 5.685, 8.366], [3.63, 7.338, 5.609], [6.578, 8.087, 2.597], [4.131, 0.196, 1.525], [3.921, 4.61, 5.359], [5.239, 10.514, 9.129], [7.966, 8.06, 9.002], [0.977, 5.805, 6.567], [2.601, 4.188, 1.595], [10.447, 10.579, 0.977], [5.874, 9.588, 4.789], [2.914, 10.078, 7.05], [3.677, 6.164, 3.277], [8.998, 3.042, 2.168], [7.945, 7.736, 5.058], [2.795, 6.861, 1.258], [10.563, 9.666, 9.074], [0.413, 2.622, 0.411], [7.042, 1.97, 8.789], [2.873, 9.146, 9.689], [10.515, 4.855, 1.871], [5.56, 4.8, 1.984], [5.679, 1.743, 0.598], [9.537, 8.471, 3.136]], "Si": [[7.069, 2.636, 5.169], [8.846, 0.472, 6.306], [9.863, 3.654, 0.894], [9.281, 8.539, 4.785], [4.185, 6.067, 4.81], [4.576, 9.078, 9.469], [0.436, 7.232, 7.089], [3.324, 5.014, 9.178]], "Sr": [[9.71, 4.394, 8.014], [6.406, 4.103, 10.159], [8.964, 0.715, 2.71]]}}, "structure_relaxed_by_dft": {"cubic_cell_side_angstrom": 10.598, "positions_angstrom": {"Al": [[6.538, 5.188, 3.303], [9.084, 4.482, 3.243], [3.589, 0.746, 6.149], [2.223, 7.497, 10.336], [3.972, 5.372, 1.544], [0.025, 8.888, 1.513], [10.553, 0.667, 9.953], [3.349, 8.252, 7.023], [5.326, 9.239, 1.834], [9.681, 8.142, 9.647], [1.866, 2.212, 3.944], [6.286, 0.561, 7.963], [0.793, 5.254, 4.919], [1.512, 5.126, 2.511], [2.1, 2.6, 0.923], [2.572, 7.658, 2.893], [2.839, 10.454, 2.76], [8.182, 7.558, 2.136], [6.373, 7.976, 4.376], [2.005, 2.431, 8.171], [4.488, 3.667, 6.69], [1.617, 9.829, 8.415]], "B": [[7.585, 6.902, 8.555], [5.968, 0.217, 5.145], [8.104, 1.643, 9.522], [4.396, 1.281, 0.728], [0.341, 1.719, 6.119], [6.735, 0.868, 0.866]], "O": [[10.081, 6.903, 8.336], [8.944, 8.174, 0.733], [7.929, 1.181, 0.239], [3.098, 0.91, 4.461], [3.465, 1.974, 0.078], [8.452, 2.03, 5.838], [8.95, 10.128, 4.961], [2.185, 3.814, 9.181], [0.442, 1.646, 4.767], [1.509, 0.954, 8.992], [0.793, 2.753, 6.896], [8.066, 5.862, 2.683], [5.082, 8.45, 0.263], [0.597, 7.861, 0.153], [1.977, 1.497, 2.346], [1.528, 9.144, 2.557], [4.282, 5.15, 10.449], [4.449, 4.637, 8.076], [6.086, 3.17, 6.282], [5.798, 6.266, 4.575], [1.626, 8.185, 7.521], [10.392, 8.008, 5.784], [2.517, 6.383, 9.054], [5.351, 0.574, 6.378], [7.726, 10.457, 7.264], [3.405, 2.261, 7.038], [8.929, 4.201, 10.271], [1.625, 3.967, 3.965], [1.244, 6.499, 3.636], [3.92, 8.891, 3.0], [4.685, 8.126, 8.122], [6.721, 10.435, 1.724], [7.366, 3.797, 4.067], [6.528, 1.255, 4.414], [9.363, 1.669, 9.073], [10.378, 0.621, 6.78], [9.754, 4.766, 4.789], [7.357, 5.691, 8.284], [3.612, 7.327, 5.586], [6.538, 8.033, 2.611], [4.143, 0.176, 1.522], [3.88, 4.585, 5.368], [5.223, 10.481, 9.139], [7.908, 8.063, 8.949], [0.987, 5.772, 6.552], [2.615, 4.152, 1.584], [10.407, 10.555, 0.972], [5.865, 9.562, 4.767], [2.905, 10.048, 7.038], [3.653, 6.124, 3.269], [8.978, 3.061, 2.141], [7.918, 7.698, 5.071], [2.69, 6.78, 1.289], [10.501, 9.65, 9.038], [0.41, 2.613, 0.393], [7.003, 1.986, 8.763], [2.854, 9.104, 9.678], [10.499, 4.872, 1.838], [5.554, 4.771, 2.0], [5.704, 1.75, 0.648], [9.497, 8.448, 3.127]], "Si": [[7.075, 2.638, 5.17], [8.839, 0.466, 6.318], [9.842, 3.671, 0.859], [9.249, 8.511, 4.779], [4.161, 6.035, 4.806], [4.558, 9.038, 9.461], [0.432, 7.195, 7.072], [3.317, 5.003, 9.169]], "Sr": [[9.558, 4.345, 7.866], [6.385, 4.112, 10.137], [8.996, 0.744, 2.738]]}}, "run_times": ["melt and quench on the learned potential PET-MAD-S 1.6 (with VASP's single points, to correct its pressure), 6 runs (97 to 103 atoms): 5,912 to 9,178 s each on 4 vCPUs (AMD EPYC).", "r²SCAN+rVV10 relaxation in VASP, 6 runs (97 to 103 atoms): 288 to 457 s each on 16 vCPUs (AMD EPYC).", "r²SCAN response to a field in VASP, 4 runs (97 to 103 atoms): 968 to 1,192 s each on 16 vCPUs (AMD EPYC).", "r²SCAN+rVV10 force constants in VASP, 4 runs (97 to 103 atoms): 389 to 598 s each on 16 vCPUs (AMD EPYC, Intel Xeon).", "r²SCAN+rVV10 elastic constants in VASP, 6 runs (97 to 103 atoms): 592 to 907 s each on 16 vCPUs (AMD EPYC, Intel Xeon).", "HSE06 levels in VASP, 4 runs (97 to 103 atoms): 109 to 136 s each on 16 vCPUs (AMD EPYC).", "r²SCAN optical spectrum in VASP, 4 runs (97 to 103 atoms): 486 to 820 s each on 16 vCPUs (AMD EPYC)."]}